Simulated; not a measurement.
{"step": "BC* → B* + C*", "face": "NiSi₂(111)", "about": "Part of a survey of atoms and small clusters of C, B, Si and P, some with N or O, which a precursor or co-reactant might leave in the thermal atomic layer deposition of NiSi2 on itself. The slab was cut from the crystal at rev-vdW-DF2's lattice (a = 5.437 Å), and is 10.9 Å thick, with its lowest 50% of atoms held and Si outermost. In rev-vdW-DF2 it had the lowest surface energy of 18 endings of 9 low-index faces that aren't polar, each in its smallest cell, at chemical potentials midway between those of the film's equilibria with its two neighbouring solids. In rev-vdW-DF2's tests of this slab with Cl, CO and an adatom, a finer k-mesh than the energies' moved an energy of adsorption by up to 0.02 eV (2.5%), a wider cell (where the site was the same) by 0.009 eV (1.1%), and more held layers by 0.01 eV (1.2%), where the percentages are of those energies' mean size.", "method": "Plane-wave PAW DFT in our DFT code. rev-vdW-DF2 made the structures and vibrations, from starts that learned potentials proposed, and r²SCAN+rVV10, optB88-vdW and RPBE are single points on those structures. optB88-vdW is close kin to rev-vdW-DF2, so their agreement shows little, and RPBE has no dispersion, so it binds large fragments too weakly. A star marks what is adsorbed. Each fragment is alone in its cell on a clean face, where a film that grows is crowded and rough. Energies are electronic, with no zero-point energy unless they say so. The slab is Ni36Si72, with its lowest 54 atoms held, in a cell of 1.15 nm² by 25 Å, with a dipole correction. Its k-mesh is 2×2 shifted for structures and 3×3 shifted for energies, which are extrapolated from a Gaussian smearing of 0.2 eV. Each energy had a search for lower electronic states. rev-vdW-DF2's also tested for a magnet, and the other methods have spin only where it found one. Wavenumbers are with the slab held still, so by the reduced mass the stretch of a bond to one of its atoms is too low, by up to about half where that atom is much the lighter. Reactants and products are each at their lowest found, and apart, from runs that aren't among those timed here. Atoms count as bonded within 1.22 times the sum of their covalent radii plus 0.1 Å, and hollows of different stacking aren't told apart.", "search": "The learned potential PET-MAD began 18 scans and 40 guesses with the bonds half made, and refined the lowest, which it also tried at 24 other places. Another learned potential climbed from 32 copies of the lowest tops. DFT tried 3 of the lowest paths, and a lower one may exist. Moves between sites and conformers are taken to be faster than the step. One calculator jumped between all these structures, which is the likely cause of any warning on its trajectory's energy.", "known_errors": ["Against 15 barriers of small molecules on Ru, Rh, Ir and NiAl, derived from measurements (three are those of functionals that match molecular beams, one of them RPBE), the mean absolute error was 0.41 eV (46% of the mean size) in rev-vdW-DF2, 0.50 (55%) in r²SCAN+rVV10, 0.35 (39%) in optB88-vdW and 0.16 (18%) in RPBE. On average rev-vdW-DF2 put the 7 from the gas 0.56 eV (77%) too low, the 5 splittings on the surface 0.29 eV (31%) too low and the 3 recombinations 0.28 eV (22%) too high. In rev-vdW-DF2, 29 differences between them of over 0.2 eV (0.87 on average) were 58% off, and 86% had the right sign. So rev-vdW-DF2 missed our pass mark (0.2 eV and 25%, with differences under 50% off and 85% right in sign). RPBE met it. Trends between faces are barely tested. No measured case had a halogen, a precursor or a large ligand, or was on Mo or a silicide.", "No measured case had B, Si, P, a bare cluster or a C–C scission, and the error in an energy of formation grows with each atom.", "A random 162 steps were searched again on PET-MAD alone, about three times as hard and from another seed. In rev-vdW-DF2 its top was over 0.1 eV lower (about 14% of a typical barrier) in 24, and that much higher in 11. Only 10 of the lower ones were converged saddles that lead to the products, and those were at most 0.5 eV lower.", "As a test of the program alone, VASP made r²SCAN+rVV10 single points on the same structures for 1099 steps of smaller fragments without spin. Its barriers differed from our DFT code's by a mean 0.004 eV (0.6% of their mean size), and by at most 0.03."], "outcome": "The top is a saddle that was converged on DFT's forces, with a negative curvature along its mode. DFT relaxations from its two sides gave the structures before and after it. Those could stop at 0.05 eV/Å, so either may be a shelf and no true minimum.", "top_above_the_reactants_eV": {"rev-vdW-DF2": 2.16, "r²SCAN+rVV10": 2.51, "optB88-vdW": 2.18, "RPBE": 2.05, "range": "0.46 eV, 21% of their mean size (0.35 eV without RPBE)"}, "reaction_energy_eV": {"rev-vdW-DF2": 1.6, "r²SCAN+rVV10": 2.06, "optB88-vdW": 1.48, "RPBE": 1.43, "range": "0.63 eV, 38% of their mean size (0.58 eV without RPBE)", "signs": "agree"}, "rates": {"about": "By transition-state theory, at kT/h over the highest in free energy of the top and the two sides, with no tunnelling, diffusion or count of equivalent paths. Where two fragments meet, a constant is per site, and is to be multiplied by both coverages. The adsorbate's atoms vibrate harmonically on a rigid slab, with imaginary modes and those under 50 cm⁻¹ raised to that, which understates the entropy of what is loosely bound.", "°C": [200, 300, 400], "forward": {"rev-vdW-DF2_zero_point_change_to_the_top_eV": -0.05, "rev-vdW-DF2_prefactor_over_the_top_at_300_°C_per_s": "5.9e+12", "log10_rate_constant_per_s": {"rev-vdW-DF2": [-9.8, -5.8, -3.0], "r²SCAN+rVV10": [-13.4, -8.8, -5.6], "optB88-vdW": [-10.0, -6.0, -3.1], "RPBE": [-8.6, -4.8, -2.2], "range": [4.8, 4.0, 3.4], "range_without_RPBE": [3.6, 3.0, 2.6]}}, "backward": {"rev-vdW-DF2_zero_point_change_to_the_top_eV": -0.03, "rev-vdW-DF2_prefactor_over_the_top_at_300_°C_per_s": "9.2e+12", "log10_rate_constant_per_s": {"rev-vdW-DF2": [7.3, 8.3, 9.0], "r²SCAN+rVV10": [8.5, 9.3, 9.9], "optB88-vdW": [5.8, 7.1, 8.0], "RPBE": [6.6, 7.7, 8.5], "range": [2.7, 2.2, 1.9], "range_without_RPBE": [2.7, 2.2, 1.9]}}}, "in_rev-vdW-DF2": {"apart": {"BC*": "B to 1 Ni and 1 Si; C to 1 Ni and 2 Si", "B*": "B to 1 Ni and 3 Si", "C*": "C to 1 Ni and 3 Si"}, "along_the_path": {"before": {"eV_against_the_top_on_the_structures_mesh": -1.17, "parting_B1–C2_Å": 1.59, "bonded": "B to 2 Ni and 4 Si; C to 1 Ni and 2 Si"}, "top": {"eV_against_the_top_on_the_structures_mesh": 0.0, "parting_B1–C2_Å": 2.48, "bonded": "B to 2 Ni and 4 Si; C to 1 Ni and 2 Si"}, "after": {"eV_against_the_top_on_the_structures_mesh": -0.71, "parting_B1–C2_Å": 3.02, "bonded": "B to 2 Ni and 4 Si; C to 1 Ni and 3 Si"}}, "at_the_top": {"bonds_to_the_slab_Å": {"B1–Si(s)": [1.99, 2.08, 2.33, 2.36], "B1–Ni(s)": [2.11, 2.11], "C2–Si(s)": [1.88, 1.88], "C2–Ni(s)": [2.06]}, "bader_charge_e": -2.53, "bader_charges_e": {"B1": -0.9, "C2": -1.63}, "work_function_eV": {"clean": 4.74, "with_it": 4.93}, "d_band_centre_of_the_bonded_atoms_when_clean_eV": -2.67, "largest_move_of_a_slab_atom_Å": 0.47, "wavenumbers_cm-1": "207i 389 418 467 521 658", "structure_Å": "B1 0.00 0.00 0.29; C2 2.08 -1.18 0.97; Si(s) 0.54 -0.31 -1.69; Ni(s) -1.39 -1.27 -0.65; Ni(s) 0.42 1.84 -0.65; Si(s) 2.29 0.58 0.32; Si(s) 0.65 -2.23 0.35; Si(s) -1.72 1.00 0.30; Ni(s) 2.43 -1.40 -1.05"}}, "notes_on_the_results": {"doubts": ["The minimum just after the top lies 0.25 eV below the products apart, so the way back from there is that much higher."]}, "run_times": ["a search for a fragment's poses with the learned potential PET-MAD (110 atoms): 131 s on 16 vCPUs (AMD EPYC).", "a search for a step's saddles with the learned potential PET-MAD (110 atoms): 1,587 s on 16 vCPUs (Intel Xeon).", "rev-vdW-DF2 search for a saddle and its ends in our DFT code, with the learned potential PET-MAD choosing the steps (110 atoms): 695 s on 16 vCPUs (AMD EPYC).", "rev-vdW-DF2 relaxation of a slab in our DFT code (108 atoms): 33 s on 16 vCPUs (AMD EPYC).", "rev-vdW-DF2 single point on a slab in our DFT code, with a search for lower electronic states, 3 runs (108 to 110 atoms): 17 to 676 s each on 16 vCPUs (AMD EPYC, Intel Xeon).", "r²SCAN+rVV10 single point on a slab in our DFT code, with a search for lower electronic states, 2 runs (108 to 110 atoms): 141 to 434 s each on 16 vCPUs (AMD EPYC, Intel Xeon).", "optB88-vdW single point on a slab in our DFT code, with a search for lower electronic states, 2 runs (108 to 110 atoms): 29 to 62 s each on 16 vCPUs (AMD EPYC).", "RPBE single point on a slab in our DFT code, with a search for lower electronic states, 2 runs (108 to 110 atoms): 33 to 36 s each on 16 vCPUs (AMD EPYC).", "searches for saddles and their ends with a learned potential, and not DFT (110 atoms): 11 s on one shared H100.", "rev-vdW-DF2 force constants of an adsorbate by finite differences in our DFT code (110 atoms): 230 s on 16 vCPUs (Intel Xeon)."]}